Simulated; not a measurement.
{"subject": "Diffusion of one Zn adatom at an A step (with a square microfacet) of Ir(111)", "series": ["Adatoms at an A step (with a square microfacet) of Ir(111), in which the adatom changes", "Zn adatoms at an A step (with a square microfacet) of metals' close-packed faces, in which the substrate's metal changes"], "substrate": "The cell has Ir₈₀ and one adatom, in 10.84 × 11.18 Å at 90°, and is 24.3 Å high. It was cut from the fcc crystal (a = 3.834 Å in r²SCAN+rVV10), with close-packed rows along x, and its lowest 40 atoms are held. The slab is the vicinal (3 2 2) face, whose straight steps have no kinks and lie only four or five rows apart. The clean slab was relaxed in each semilocal method, also from one random shake, which found nothing lower by over 0.02 eV. No other reconstruction was tried, whatever the real face does.", "method": {"r²SCAN+rVV10": "Plane-wave PAW in the DFT code, with a cutoff of 570 eV (the middle of a smooth one), 3 × 3 k-points centred on Γ, Gaussian smearing of 0.15 eV extrapolated to zero, and a dipole correction. Sites and saddles were run without spin, unless a test of each found a lower magnetic state. Each site and saddle is converged to 0.03 eV/Å on DFT's own forces, and each saddle's DFT curvature along its path is negative or nearly zero, unless a doubt says otherwise. Forces had an SCF tolerance of 1e-6 eV an atom, which is looser than the default. Each energy had the default, and the program's search for lower electronic states.", "PBEsol": "Converged in the same way at its own lattice constant (-0.1%), with a cutoff of 420 eV. Its points began at r²SCAN+rVV10's, and it had no search of its own for other sites or paths.", "RPBE": "Converged in the same way at its own lattice constant (+1.4%), with a cutoff of 420 eV. Its points began at r²SCAN+rVV10's, and it had no search of its own for other sites or paths.", "search": "The learned potential PET-MAD-S v1.6.0 and then PET-OMAD-S v1.0.0, corrected to this case's 31 r²SCAN+rVV10 points, proposed the structures. From 18 unlike places it found 7 sites and traced 3 paths between sites, and 3 exchanges with one surface atom, of which DFT followed the lowest if it came within about 0.6 eV of the hops. Every energy here is DFT's, but which sites a saddle joins, and the stability of each point in other directions, rest on that corrected potential. An exchange that DFT didn't follow can still end far below the adatom's lowest site.", "left_out": "The energies have no zero-point or thermal part, and no spin–orbit coupling. The cell is neutral, and the surface has no defects but those named."}, "known_errors": ["Against 5 measured barriers along steps, r²SCAN+rVV10's median error is 35% (0.27 eV), and against 10 measured Ehrlich–Schwoebel barriers it is 0.15 eV (120% of their mean size), with 0.68 eV the worst. PBEsol's are 39% and 136%, and RPBE's 30% and 98%. Always guessing the median measured value would err by 18% and 0.05 eV (44%), so both miss our marks. It was noticed afterwards that one measured descent probably counts from a trap at the step's brink. Counted so, r²SCAN+rVV10's median error falls to 0.10 eV (85%), which still misses. Real steps have kinks, at which descent can be easier. On flat faces, mostly of metals, r²SCAN+rVV10's barriers have a median error of 26% against 87 measurements, which misses our mark of 20%.", "Against 26 measured adsorption energies of metal atoms, nearly all on metals, r²SCAN+rVV10's median error is 26% (0.53 eV; always guessing the measured median gives 15%), and it binds too strongly in 21. That misses our mark of 10%.", "A harder search from other starts, begun on another potential, was made for 7 random cases of this sort (1 slower one had not ended, and may do worse). It changed none of 27 barriers by over 0.03 eV, and 1 more had a value in only one of the searches. Rearranged structures are only met by chance, and it met one over 0.1 eV below the usual search's lowest in none of those cases.", "In 4 random cases at steps, one more layer with a finer k-mesh and more vacuum changed barriers by a mean of 0.02 eV (4% of their mean size) and at most 0.05 eV, and adsorption energies by a mean of 0.01 eV (1% or less of their mean size) and at most 0.01 eV. It changed one case's Ehrlich–Schwoebel barriers by more, from +0.09 to -0.06 eV by a hop, and from -0.07 to -0.16 by exchange. Wider terraces weren't tried. "], "meanings": "An adsorption energy is from the clean slab and the free atom, and is negative where the atom binds. The terrace's hop runs along the step, between the first and second rows behind the edge's own. A barrier for descending counts from the lowest site at the brink, or from the terrace's if the brink has none. An Ehrlich–Schwoebel barrier is the descent's saddle less that of the terrace's hop. In an exchange the adatom takes the place of an atom of the edge, and pushes it out to the step's foot. Exchange on the terrace and along the foot isn't covered, though on some (100) faces it is the terrace's easier move.", "energies_eV": {"barrier for hopping on the terrace": {"r²SCAN+rVV10": 0.136, "PBEsol": 0.129, "RPBE": 0.098}, "barrier for hopping along the step's foot": {"r²SCAN+rVV10": 0.647, "PBEsol": 0.632, "RPBE": 0.53}, "barrier for descending by a hop": {"r²SCAN+rVV10": 0.075, "PBEsol": 0.067, "RPBE": 0.02}, "Ehrlich–Schwoebel barrier, by a hop": {"r²SCAN+rVV10": -0.048, "PBEsol": -0.088, "RPBE": -0.116}, "energy at the step's foot, from the terrace": {"r²SCAN+rVV10": -1.158, "PBEsol": -1.123, "RPBE": -0.914}, "adsorption energy at the step's foot": {"r²SCAN+rVV10": -3.264, "PBEsol": -3.072, "RPBE": -2.123}}, "agreement_between_methods": ["The barrier for hopping along the step's foot spans 0.117 eV among these 3 methods, or 19% of their mean size.", "The adsorption energy at the step's foot spans 1.141 eV among these 3 methods, or 40% of their mean size.", "They agree on the sign of each energy that more than one of them gives."], "rates_per_second": {"about": "At 25, 100, 250 and 400 °C, for crossing one copy of that saddle from the site that its barrier counts from, by transition-state theory with no tunnelling or recrossing. Every method takes r²SCAN+rVV10's prefactors, which treat the adatom alone, on a held slab, as a quantum harmonic oscillator. The prefactors haven't been checked against measurements, and an error of 0.1 eV in a barrier changes a rate 49-fold at 25 °C and 5.6-fold at 400 °C.", "hopping on the terrace": {"prefactor": "2.1e12, 2.1e12, 2.1e12, 2.1e12 (from vibrations of 2.7, 2.8 and 6.0 THz at the site, and 3.7 and 6.0 THz across the saddle)", "note": "The barrier is under 3 kT from 250 °C in PBEsol and RPBE, and from 400 °C in r²SCAN+rVV10. The motion is then no longer by separate hops, and the rate is only a scale.", "r²SCAN+rVV10": "1.0e10, 3.0e10, 1.0e11, 2.0e11", "PBEsol": "1.4e10, 3.8e10, 1.2e11, 2.2e11", "RPBE": "4.6e10, 9.9e10, 2.4e11, 3.8e11", "fastest_over_slowest": "4.4, 3.3, 2.3, 1.9"}, "hopping along the step's foot": {"prefactor": "5.5e12, 5.4e12, 5.4e12, 5.4e12 (from vibrations of 3.7, 4.0 and 5.5 THz at the site, and 2.5 and 6.1 THz across the saddle)", "r²SCAN+rVV10": "6.3e1, 9.9e3, 3.2e6, 7.7e7", "PBEsol": "1.1e2, 1.6e4, 4.4e6, 1.0e8", "RPBE": "6.0e3, 3.8e5, 4.2e7, 5.8e8", "fastest_over_slowest": "95, 38, 13, 7.5"}, "descending by a hop": {"prefactor": "2.0e12, 2.0e12, 2.0e12, 2.0e12 (from vibrations of 2.4, 2.8 and 5.9 THz at the site, and 3.4 and 5.8 THz across the saddle)", "note": "The barrier is under 3 kT from 25 °C in r²SCAN+rVV10, PBEsol and RPBE. The motion is then no longer by separate hops, and the rate is only a scale.", "r²SCAN+rVV10": "1.1e11, 2.0e11, 3.8e11, 5.5e11", "PBEsol": "1.5e11, 2.5e11, 4.6e11, 6.4e11", "RPBE": "9.3e11, 1.1e12, 1.3e12, 1.4e12", "fastest_over_slowest": "8.5, 5.5, 3.4, 2.6"}}, "sites_and_saddles_in_r²SCAN+rVV10": {"terrace site": {"nearest_neighbours_A": "3 Ir at 2.52", "distance_beyond_the_edge's_row_A": -2.99, "height_over_the_edge's_row_A": 1.99, "most_displaced_atom_of_the_slab": "Ir, by 0.08 Å", "adatom's_Bader_charge_e": 0.46, "adatom's_Hirshfeld_moment_muB": 0.0, "change_in_the_work_function_eV": -0.46, "atoms_around_the_adatom_A": "Zn 0.00 0.00 0.00; Ir 1.41 -1.15 -1.73; Ir -1.41 -1.15 -1.73; Ir 0.00 1.23 -2.20; Ir 0.00 -3.35 -1.36; Ir 2.72 1.17 -2.22; Ir -2.72 1.17 -2.22; Ir 0.00 -0.79 -4.04"}, "saddle on the terrace": {"energy_over_the_terrace_site_eV": 0.136, "nearest_neighbours_A": "2 Ir at 2.45", "distance_beyond_the_edge's_row_A": -3.39, "height_over_the_edge's_row_A": 2.06, "most_displaced_atom_of_the_slab": "Ir, by 0.09 Å", "adatom's_Bader_charge_e": 0.46, "adatom's_Hirshfeld_moment_muB": 0.0, "change_in_the_work_function_eV": -0.49, "adatom's_rough_share_of_the_motion_along_the_path": 0.98, "atoms_around_the_adatom_A": "Zn 0.00 0.00 0.00; Ir -0.70 -1.60 -1.72; Ir 0.73 0.82 -2.19; Ir -2.02 0.76 -2.18; Ir 2.06 -1.53 -1.73; Ir 0.71 -3.76 -1.35; Ir -3.39 -1.53 -1.75; Ir -0.67 3.09 -2.67; Ir 3.42 0.76 -2.20"}, "site at the brink": {"energy_over_the_terrace_site_eV": 0.013, "nearest_neighbours_A": "2 Ir at 2.51, 1 Ir at 2.56", "distance_beyond_the_edge's_row_A": -0.6, "height_over_the_edge's_row_A": 1.99, "most_displaced_atom_of_the_slab": "Ir, by 0.07 Å", "adatom's_Bader_charge_e": 0.41, "adatom's_Hirshfeld_moment_muB": 0.0, "change_in_the_work_function_eV": -0.46, "atoms_around_the_adatom_A": "Zn 0.00 0.00 0.00; Ir 1.41 -1.02 -1.81; Ir -1.41 -1.02 -1.81; Ir 0.00 1.26 -2.22; Ir 2.73 1.24 -2.25; Ir -2.73 1.24 -2.25; Ir 0.00 -0.79 -4.04"}, "saddle of the descent by a hop": {"energy_over_the_terrace_site_eV": 0.088, "nearest_neighbours_A": "2 Ir at 2.46", "distance_beyond_the_edge's_row_A": 0.15, "height_over_the_edge's_row_A": 2.03, "most_displaced_atom_of_the_slab": "Ir, by 0.07 Å", "adatom's_Bader_charge_e": 0.38, "adatom's_Hirshfeld_moment_muB": 0.0, "change_in_the_work_function_eV": -0.51, "adatom's_rough_share_of_the_motion_along_the_path": 0.99, "atoms_around_the_adatom_A": "Zn 0.00 0.00 0.00; Ir -1.42 -0.26 -2.00; Ir 1.42 -0.26 -2.00; Ir 0.00 1.95 -2.41; Ir -2.72 1.96 -2.43; Ir 2.72 1.96 -2.43"}, "site at the step's foot": {"energy_over_the_terrace_site_eV": -1.158, "nearest_neighbours_A": "2 Ir at 2.56, 2 Ir at 2.62, 1 Ir at 2.77", "distance_beyond_the_edge's_row_A": 2.25, "height_over_the_edge's_row_A": 0.01, "most_displaced_atom_of_the_slab": "Ir, by 0.06 Å", "adatom's_Bader_charge_e": 0.5, "adatom's_Hirshfeld_moment_muB": 0.0, "change_in_the_work_function_eV": -0.15, "atoms_around_the_adatom_A": "Zn 0.00 0.00 0.00; Ir -1.40 0.09 -2.14; Ir 1.40 0.09 -2.14; Ir -1.37 2.19 -0.44; Ir 1.37 2.19 -0.44; Ir 0.00 -2.17 -1.72; Ir 0.00 2.40 -2.67; Ir -2.72 -2.19 -1.77; Ir 2.72 -2.19 -1.77"}, "saddle along the step's foot": {"energy_over_the_terrace_site_eV": -0.511, "nearest_neighbours_A": "1 Ir at 2.43, 1 Ir at 2.64, 2 Ir at 2.87", "distance_beyond_the_edge's_row_A": 2.7, "height_over_the_edge's_row_A": 0.03, "most_displaced_atom_of_the_slab": "Ir, by 0.15 Å", "adatom's_Bader_charge_e": 0.51, "adatom's_Hirshfeld_moment_muB": 0.0, "change_in_the_work_function_eV": -0.22, "adatom's_rough_share_of_the_motion_along_the_path": 0.98, "atoms_around_the_adatom_A": "Zn 0.00 0.00 0.00; Ir -0.01 0.57 -2.36; Ir -0.01 2.58 -0.55; Ir 1.35 -1.73 -1.84; Ir -1.37 -1.74 -1.84; Ir 2.72 0.53 -2.22; Ir -2.73 0.53 -2.22; Ir 2.71 2.62 -0.56; Ir -2.72 2.62 -0.56; Ir 1.35 2.84 -2.79"}}, "clean_surface": {"work_function_eV": {"r²SCAN+rVV10": 5.49, "PBEsol": 5.48, "RPBE": 5.22}}, "free_atom": {"moment_muB": {"r²SCAN+rVV10": 0.0, "PBEsol": 0.0, "RPBE": 0.0}}, "run_times": ["r²SCAN+rVV10 relaxation of a bulk metal in the DFT code (1 atoms): 12 s on 8 vCPUs (AMD EPYC).", "r²SCAN+rVV10 relaxation of a clean slab (80 atoms): 1,100 s on 16 vCPUs (AMD EPYC).", "search for sites and paths on the learned potential PET-MAD-S v1.6.0 (81 atoms): 266 s on 8 vCPUs (AMD EPYC).", "r²SCAN+rVV10 single points that steer the search in the DFT code, 4 runs (81 atoms): 15 to 23 s each on one H100.", "search for sites and paths on the learned potential PET-OMAD-S v1.0.0, corrected to the DFT points so far, 3 runs (81 atoms): 70 to 546 s each on 8 vCPUs (AMD EPYC, Intel Xeon).", "r²SCAN+rVV10 points that settle a minimum, and its search for lower states, in the DFT code, 3 runs (81 atoms): 56 to 85 s each on one H100.", "r²SCAN+rVV10 points that settle a saddle, and its search for lower states, in the DFT code, 3 runs (81 atoms): 73 to 80 s each on one H100.", "r²SCAN+rVV10 single point of a clean slab, with the search for lower states, in the DFT code (80 atoms): 826 s on 16 vCPUs (AMD EPYC).", "r²SCAN+rVV10 states of a free atom in the DFT code (1 atoms): 24 s on 8 vCPUs (AMD EPYC).", "r²SCAN+rVV10 single points for the adatom's vibrations in the DFT code, 6 runs (81 atoms): 28 to 42 s each on one H100.", "PBEsol relaxation of a bulk metal in the DFT code (1 atoms): 8 s on 8 vCPUs (AMD EPYC).", "PBEsol relaxation of a clean slab, 2 runs (80 atoms): 39 to 290 s each on 16 vCPUs (AMD EPYC).", "PBEsol single point of a clean slab, with the search for lower states, in the DFT code (80 atoms): 305 s on 16 vCPUs (AMD EPYC).", "PBEsol states of a free atom in the DFT code (1 atoms): 11 s on 8 vCPUs (AMD EPYC).", "PBEsol points that settle a minimum, and its search for lower states, in the DFT code, 3 runs (81 atoms): 31 to 35 s each on one H100.", "PBEsol points that settle a saddle, and its search for lower states, in the DFT code, 3 runs (81 atoms): 31 to 60 s each on one H100.", "RPBE relaxation of a bulk metal in the DFT code (1 atoms): 9 s on 8 vCPUs (AMD EPYC).", "RPBE relaxation of a clean slab, 2 runs (80 atoms): 39 to 423 s each on 16 vCPUs (AMD EPYC).", "RPBE single point of a clean slab, with the search for lower states, in the DFT code (80 atoms): 300 s on 16 vCPUs (AMD EPYC).", "RPBE states of a free atom in the DFT code (1 atoms): 7 s on 8 vCPUs (AMD EPYC).", "RPBE points that settle a minimum, and its search for lower states, in the DFT code, 3 runs (81 atoms): 28 to 37 s each on one H100.", "RPBE points that settle a saddle, and its search for lower states, in the DFT code, 3 runs (81 atoms): 34 to 40 s each on one H100."]}